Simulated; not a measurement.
{"formula": "YZrPd2", "space_group": "Amm2", "property": "plasma frequency and Fermi velocity", "method": {"name": "r²SCAN", "program": "The DFT code and BoltzTraP2 26.3.1", "known_error": "In our tests on 28 metals, its plasma frequencies missed the measured ones by 13% in the median and were mostly too high, most of all in the magnets Fe and FeSn, at 1.7 and 2.6 times the measured."}, "notes": ["BoltzTraP2 interpolated the bands from 430 irreducible k-points. The sums over the Fermi surface are at 300 K, without spin–orbit coupling. The plasma frequency is Drude's, unscreened. All electrons are taken to have one mean free path λ, which isn't calculated. Correlations that make electrons heavier are left out."], "values": {"plasma_frequency_eV": 3.75, "rms_fermi_velocity_1e5_m_per_s": 4.09, "resistivity_times_mean_free_path_1e-16_ohm_m2": 15.2, "lowest_plasma_frequency_eV": 3.6, "highest_plasma_frequency_eV": 3.9, "resistivity_times_mean_free_path_along_best_axis_1e-16_ohm_m2": 14.1, "resistivity_times_mean_free_path_along_worst_axis_1e-16_ohm_m2": 16.8}, "structure": {"cell": {"a": 4.517, "b": 3.513, "c": 10.326}, "sites": [["Y", "2a", 0, 0, 0], ["Zr", "2b", 0.5, 0, 0.2784], ["Pd", "2a", 0, 0, 0.731], ["Pd", "2b", 0.5, 0, 0.5562]], "relaxed_in": "r²SCAN", "starting_structure": "a calculated one from the Open Quantum Materials Database"}, "ground_state": {"method": "r²SCAN", "program": "dft", "energy_above_hull_meV_per_atom": 40, "magnetic_order": "none"}, "notes_on_the_results": {"notes": ["The plasma frequency is 3.90 eV along b, 3.73 along a and 3.60 along c, with a root mean square of 3.75. On their own k-mesh, these sums have 0.66 states per eV and atom at the Fermi level.", "The resistivity times λ is 14.1 × 10⁻¹⁶ Ω m² along b, 14.9 along a and 16.8 along c, with a harmonic mean of 15.2."]}, "run_times": {"this_property": ["r²SCAN single point with band energies, 3 runs (4 atoms, 540 k-points): from 20 s (bands at 168 k-points) to 24 s (bands at 320 k-points) on 4 vCPUs (AMD EPYC), summing to 67 s.", "BoltzTraP2, band interpolation and Boltzmann transport, 2 runs (4 atoms, 3 bands): 3 s (168 irreducible k-points) and 4 s (430 irreducible k-points) on 4 vCPUs (AMD EPYC).", "Together these used 4.9 vCPU-minutes."]}}